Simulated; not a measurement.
{"material": "amorphous C₅₇H₄₃ at 1.752 g/cm³", "family": "covalent amorphous films", "design": {"base": "C", "second": "H", "second_percent": 43, "third": null, "third_percent": 0, "fourth": null, "fourth_percent": 0, "packing": 72}, "nominal_atomic_percent": {"C": 57.0, "H": 43.0}, "method": "One cell of this glass, which learned potentials quenched from the melt and DFT then relaxed. One cell's values scatter about the glass's. Springs hindered gas molecules from forming while it was hot, and where there is Si they also hinder any O from bonding to C or H. The density is an input. So fast a quench leaves far more dangling bonds than a real film has, and the composition may really crystallise or unmix. VASP then calculated the cells in r²SCAN+rVV10 at one k-point, without spin. A cell counts as relaxed if no force is over 0.15 eV/Å. A learned potential proposes how the ions follow a strain or a field, and directions in which it slides are pinned. That can leave one cell's modulus a fifth too high. The moduli are Voigt's averages, an upper bound. Neighbours are counted within 0.4 Å of the sum of their covalent radii but not across four-membered rings, and their means are over the atoms other than hydrogen. The mean bond length averages each kind of bond's median, and leaves out bonds to hydrogen. The formation energy is from the elements' crystals and molecules, whose runs had their own cutoff and k-meshes, with no correction. The electrons' responses are plain r²SCAN's. The spectrum is of independent electrons on a finer mesh, with the empty bands raised by HSE06's shift. The index is at 633 nm, from ε∞ in a finite field, with that spectrum's dispersion. A defect's absorption can pull a cell's index below √ε∞.", "check_against_measurements": {"summary": "Against measurements on deposited films, at their measured densities, this method's mean error, and its root-mean-square error in a change, were: Young's modulus 15% high and 31% (9 cases, and 4 with no value); index 31% high and 76% (10 cases, and 7 with no value); dielectric constant κ 4% low and 23% (13 cases, and 1 with no value). Over amorphous materials of all sorts, they were 1% high and 2% for 50 bond lengths, and 1% high and 13% for 53 coordination numbers. The index did no better than predicting no change. No formation energy or thermal conductivity was compared.", "properties": {"Young's modulus": {"bar": "missed, with an error in a change of 31%, against a bar of 22% and 143% for predicting no change", "least_change_taken_as_resolved": "37%"}, "dielectric constant κ": {"bar": "missed, with an error in a change of 23%, against a bar of 15% and 40% for predicting no change", "least_change_taken_as_resolved": "27%"}, "mean bond length": {"bar": "missed, with an error in a change of 2.7% among films, against a bar of 2% and 22% for predicting no change", "least_change_taken_as_resolved": "4%"}, "mean coordination number": {"bar": "missed, with an error in a change of 13% (15% among films), against a bar of 10% and 69% for predicting no change", "least_change_taken_as_resolved": "17%"}}, "failed": {"refractive index": "an error in a change of 76%, against a bar of 3.5% and 18% for predicting no change"}}, "atoms_in_the_cell": {"C": 83, "H": 62}, "density_g_per_cm3": 1.752, "youngs_modulus_gpa": 102.864, "mean_coordination": 3.325, "mean_bond_length_angstrom": 1.425, "formation_energy_ev_per_atom": 0.077, "pressure_gpa": 6.195, "bulk_modulus_gpa": 79.989, "shear_modulus_gpa": 40.004, "failures": [], "structure_from_the_learned_potential": {"cubic_cell_side_angstrom": 10.014, "positions_angstrom": {"C": [[0.97, 7.007, 4.126], [5.56, 5.756, 7.843], [6.86, 1.101, 1.426], [0.809, 1.182, 4.723], [8.911, 2.963, 7.774], [3.939, 4.094, 6.97], [8.752, 6.599, 0.297], [6.264, 0.947, 7.895], [1.966, 4.304, 8.677], [5.501, 1.168, 5.194], [2.54, 2.46, 5.74], [4.665, 7.65, 5.162], [2.87, 9.993, 9.091], [1.405, 5.394, 7.99], [6.917, 6.139, 7.847], [7.613, 4.264, 3.081], [9.057, 3.056, 6.313], [4.159, 3.5, 2.031], [4.903, 8.849, 8.147], [1.859, 2.124, 4.554], [7.363, 4.573, 0.558], [5.474, 3.972, 1.998], [0.449, 7.647, 8.344], [7.798, 5.541, 6.997], [0.167, 4.589, 0.332], [1.94, 9.623, 7.962], [9.647, 6.922, 3.428], [8.22, 4.576, 1.791], [4.94, 0.062, 6.014], [4.023, 9.054, 9.354], [4.048, 3.528, 9.53], [4.147, 3.715, 4.488], [3.853, 7.884, 0.278], [9.554, 4.135, 1.493], [8.628, 9.493, 5.009], [4.356, 9.211, 0.824], [4.896, 6.818, 0.035], [9.427, 8.425, 8.92], [5.441, 3.636, 9.573], [4.069, 9.061, 5.336], [1.595, 8.237, 7.886], [5.107, 4.865, 6.812], [8.266, 3.713, 5.43], [3.26, 10.005, 1.382], [3.531, 3.285, 3.284], [7.787, 5.906, 1.133], [5.278, 0.001, 7.31], [6.061, 4.028, 0.713], [6.652, 8.474, 3.88], [5.524, 7.476, 3.927], [8.43, 3.58, 3.999], [9.642, 1.42, 4.018], [0.759, 0.284, 5.817], [1.679, 0.5, 6.928], [2.256, 2.695, 3.322], [7.347, 4.696, 5.975], [2.067, 3.293, 0.935], [2.536, 7.266, 0.664], [9.41, 2.74, 3.442], [7.506, 8.521, 5.129], [5.472, 4.18, 4.453], [2.402, 1.691, 6.865], [0.489, 6.229, 8.61], [7.545, 8.858, 0.448], [9.758, 5.803, 9.726], [2.323, 0.243, 0.463], [3.454, 3.353, 0.803], [8.602, 7.949, 9.905], [6.195, 4.223, 3.212], [3.507, 3.5, 5.758], [1.477, 2.909, 2.144], [4.643, 6.181, 8.76], [3.297, 3.874, 8.353], [7.982, 0.229, 0.902], [9.698, 9.419, 5.878], [0.917, 0.528, 0.706], [0.103, 3.18, 2.316], [1.961, 7.625, 3.141], [1.359, 3.968, 9.927], [1.369, 5.633, 4.616], [5.976, 4.625, 5.701], [8.579, 0.551, 4.131], [2.413, 6.653, 2.054]], "H": [[3.798, 9.456, 4.356], [1.891, 5.734, 7.09], [3.05, 1.941, 7.676], [8.733, 0.124, 1.678], [2.437, 7.565, 7.745], [9.657, 8.665, 6.637], [9.882, 2.503, 5.921], [7.271, 2.04, 1.789], [6.337, 1.872, 7.335], [7.901, 7.533, 5.36], [5.82, 8.329, 8.409], [6.014, 1.193, 8.923], [6.322, 0.643, 2.252], [0.893, 7.669, 4.99], [8.86, 5.704, 7.096], [0.368, 9.65, 0.411], [7.876, 3.03, 8.096], [9.287, 7.911, 3.15], [3.132, 8.96, 5.881], [5.909, 7.191, 0.099], [1.395, 4.917, 3.801], [4.917, 7.573, 3.022], [5.075, 1.216, 4.195], [9.778, 6.36, 2.511], [6.583, 1.093, 5.114], [2.368, 6.462, 9.965], [5.346, 9.245, 1.225], [5.934, 6.47, 3.925], [7.695, 0.765, 3.565], [5.273, 7.406, 6.029], [8.889, 6.411, 4.02], [7.87, 4.33, 9.655], [3.61, 6.045, 8.504], [0.72, 0.704, 1.757], [4.365, 8.148, 7.518], [7.045, 8.368, 1.275], [0.515, 1.351, 0.116], [7.057, 6.443, 1.719], [0.651, 5.254, 5.344], [3.37, 0.916, 8.837], [7.266, 0.501, 7.904], [7.263, 6.86, 8.558], [1.678, 5.853, 1.971], [6.115, 1.339, 0.676], [3.123, 0.162, 2.44], [4.809, 6.065, 0.831], [5.321, 2.115, 5.682], [6.013, 3.649, 8.664], [9.33, 2.015, 8.119], [2.822, 8.024, 3.656], [3.34, 6.157, 2.356], [1.708, 7.955, 0.525], [9.358, 9.463, 8.623], [6.903, 8.798, 5.997], [7.308, 8.255, 3.043], [8.458, 0.755, 0.075], [3.855, 6.92, 5.147], [2.355, 5.632, 5.075], [1.463, 8.483, 2.681], [6.229, 9.455, 3.689], [9.47, 3.742, 8.286], [6.79, 8.999, 9.691]]}}, "structure_relaxed_by_dft": {"cubic_cell_side_angstrom": 10.014, "positions_angstrom": {"C": [[0.926, 7.018, 4.126], [5.611, 5.758, 7.808], [6.865, 1.106, 1.437], [0.811, 1.209, 4.729], [8.862, 2.888, 7.793], [3.973, 4.116, 6.976], [8.72, 6.608, 0.272], [6.347, 0.89, 7.891], [2.02, 4.419, 8.69], [5.532, 1.179, 5.198], [2.484, 2.526, 5.774], [4.646, 7.659, 5.152], [2.979, 0.043, 9.068], [1.451, 5.494, 8.0], [6.958, 6.139, 7.808], [7.621, 4.23, 3.068], [8.755, 2.73, 6.326], [4.171, 3.493, 2.038], [4.931, 8.827, 8.142], [1.847, 2.166, 4.58], [7.355, 4.575, 0.554], [5.485, 3.964, 1.997], [0.401, 7.695, 8.316], [7.853, 5.523, 6.946], [0.167, 4.617, 0.305], [1.984, 9.667, 7.991], [9.64, 6.923, 3.36], [8.228, 4.567, 1.788], [4.965, 0.067, 6.015], [4.074, 9.06, 9.364], [4.088, 3.51, 9.538], [4.15, 3.721, 4.501], [3.853, 7.883, 0.294], [9.56, 4.143, 1.469], [8.659, 9.443, 4.968], [4.381, 9.188, 0.851], [4.856, 6.778, 0.011], [9.364, 8.444, 8.878], [5.476, 3.562, 9.573], [4.069, 9.083, 5.327], [1.634, 8.327, 8.043], [5.171, 4.85, 6.793], [8.198, 3.564, 5.415], [3.282, 0.004, 1.387], [3.538, 3.287, 3.294], [7.764, 5.896, 1.116], [5.322, 9.993, 7.305], [6.078, 3.993, 0.714], [6.643, 8.464, 3.873], [5.498, 7.481, 3.908], [8.389, 3.455, 3.97], [9.675, 1.362, 3.946], [0.743, 0.32, 5.842], [1.602, 0.581, 6.981], [2.259, 2.715, 3.325], [7.405, 4.696, 5.928], [2.085, 3.349, 0.932], [2.532, 7.267, 0.7], [9.393, 2.673, 3.377], [7.528, 8.476, 5.103], [5.48, 4.167, 4.451], [2.258, 1.798, 6.942], [0.473, 6.297, 8.6], [7.509, 8.854, 0.448], [9.733, 5.821, 9.694], [2.4, 0.319, 0.431], [3.479, 3.364, 0.806], [8.557, 7.952, 9.883], [6.203, 4.216, 3.202], [3.502, 3.524, 5.78], [1.492, 2.935, 2.141], [4.631, 6.191, 8.694], [3.363, 3.986, 8.368], [7.971, 0.222, 0.889], [9.7, 9.422, 5.876], [0.968, 0.585, 0.613], [0.102, 3.173, 2.282], [1.956, 7.638, 3.176], [1.391, 4.038, 9.925], [1.306, 5.646, 4.651], [6.012, 4.614, 5.676], [8.626, 0.471, 4.05], [2.448, 6.667, 2.103]], "H": [[3.812, 9.493, 4.346], [1.931, 5.857, 7.099], [2.799, 2.105, 7.816], [8.749, 0.107, 1.644], [2.46, 7.697, 8.355], [9.636, 8.703, 6.669], [9.191, 1.822, 5.968], [7.295, 2.05, 1.77], [6.398, 1.849, 7.379], [7.92, 7.476, 5.311], [5.845, 8.281, 8.371], [6.166, 1.071, 8.949], [6.342, 0.667, 2.287], [0.812, 7.691, 4.981], [8.919, 5.668, 7.069], [0.441, 9.698, 0.288], [7.936, 3.241, 8.244], [9.283, 7.912, 3.065], [3.124, 8.995, 5.869], [5.89, 7.087, 0.121], [1.339, 4.916, 3.844], [4.884, 7.615, 3.008], [5.045, 1.277, 4.225], [9.833, 6.367, 2.445], [6.606, 1.062, 5.043], [2.358, 6.454, 10.01], [5.363, 9.215, 1.282], [5.885, 6.462, 3.879], [7.739, 0.67, 3.479], [5.26, 7.408, 6.017], [8.854, 6.398, 3.908], [7.869, 4.342, 9.65], [3.613, 6.176, 8.344], [0.718, 0.732, 1.662], [4.337, 8.156, 7.521], [7.037, 8.358, 1.293], [0.576, 1.416, 0.017], [7.042, 6.43, 1.722], [0.571, 5.285, 5.378], [3.524, 0.947, 8.767], [7.346, 0.433, 7.803], [7.306, 6.893, 8.489], [1.749, 5.828, 2.037], [6.095, 1.335, 0.702], [3.104, 0.144, 2.448], [4.696, 5.986, 0.759], [5.43, 2.121, 5.725], [6.046, 3.581, 8.658], [9.135, 1.935, 8.255], [2.793, 8.041, 3.73], [3.402, 6.213, 2.405], [1.696, 7.955, 0.572], [9.296, 9.496, 8.624], [6.946, 8.747, 5.99], [7.285, 8.268, 3.013], [8.431, 0.746, 0.046], [3.83, 6.928, 5.144], [2.286, 5.647, 5.128], [1.47, 8.498, 2.698], [6.222, 9.457, 3.718], [9.65, 3.601, 8.052], [6.726, 8.999, 9.719]]}}, "run_times": ["melt and quenches on learned NEPs in LAMMPS, and an anneal on PET-MAD-S 1.6, 6 runs (144 to 145 atoms): 8,722 to 12,183 s each on 4 vCPUs (AMD EPYC).", "r²SCAN+rVV10 relaxation in VASP, 6 runs (144 to 145 atoms): 412 to 613 s each on 16 vCPUs (Intel Xeon).", "r²SCAN response to a field in VASP, with no result, 3 runs: 65 to 76 s each on 16 vCPUs (AMD EPYC).", "r²SCAN+rVV10 elastic constants in VASP, 6 runs (144 to 145 atoms): 716 to 1,958 s each on 16 vCPUs (AMD EPYC, Intel Xeon).", "HSE06 levels in VASP, 4 runs (144 atoms): 123 to 613 s each on 16 vCPUs (AMD EPYC, Intel Xeon).", "r²SCAN optical spectrum in VASP, 4 runs (144 atoms): 436 to 623 s each on 16 vCPUs (AMD EPYC, Intel Xeon).", "r²SCAN response to a field in VASP (144 atoms): 1,481 s on 16 vCPUs (Intel Xeon).", "r²SCAN+rVV10 force constants in VASP (144 atoms): 812 s on 16 vCPUs (AMD EPYC)."]}